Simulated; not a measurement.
{"series": "On α-AlF₃(01-12) at its fivefold site, one Al atom takes one Me₂amd after another", "what_changes": "their number", "about": "These values are gathered from the members' own records, and the series may have further members that aren't given here. A pair of members is compared in the methods that have both. The methods disagree on it if two put it in opposite orders, each by more than any stated margin, and it's otherwise too close to tell if one is within that margin. Signs are counted likewise. A percentage is null where the mean size is within the margin. Agreement between methods doesn't show that they're right.", "quantities": [{"quantity": "the energy to take up the last ligand from its acid, in eV", "methods_and_checks": ["A model of a step in thermal atomic layer etching. Materials and reagents are varied systematically, so this pair needn't be a known or workable etch. Each value is the energy of its equation's right side less the left, so a large positive one is a very unfavourable step. What isn't in square brackets is a gas. Each gas is the one written molecule, though some would condense or form dimers, as those of Al and Ga do strongly. Plane-wave PAW DFT, with no zero-point terms. Learned potentials proposed the structures, r²SCAN+rVV10 converged them, and any other method is a single point on those. RPBE has no dispersion term, so can put a state that dispersion binds, as it does a large adsorbed molecule, far too high. This sort missed our check against the temperatures at which chlorosilanes and TiCl₄ begin to etch fluoride powders, which tests only an order. Over 17 cases, the energy of an atom's whole removal from one flat face in r²SCAN+rVV10 put 28 of 38 like pairs (74%) in the measured order, where the mark was 75% and chance gives 50%. Those cases rest on seven slabs, and no other ligand or sort of surface was tested. With two or more ligands on the atom, one search alone can miss a far lower form. "], "members": [{"member": "1", "note": "[surface] + H(Me₂amd) → [Al with 1 Me₂amd] + HF. Me₂amd is N,N'-dimethylacetamidinate.", "r²SCAN+rVV10": -0.99, "HSE06-D3(BJ)": -0.95, "rev-vdW-DF2": -0.85, "RPBE": 0.17, "ωB97M-V": -1.04}, {"member": "2", "note": "[Al with 1 Me₂amd] + H(Me₂amd) → [Al with 2 Me₂amd] + HF. Me₂amd is N,N'-dimethylacetamidinate. By a learned potential, the surface with 2 Me₂amd on its Al atom and 2 F fewer is metastable by about 2.5 eV.", "r²SCAN+rVV10": 1.76, "HSE06-D3(BJ)": 1.91, "rev-vdW-DF2": 1.8, "ωB97M-V": 1.6}, {"member": "3", "note": "[Al with 2 Me₂amd] + H(Me₂amd) → [Al with 3 Me₂amd] + HF. With 3 Me₂amd, the Al atom has moved 2.1 Å from its site, and is already partly removed. Me₂amd is N,N'-dimethylacetamidinate. By a learned potential, the surface with 2 Me₂amd on its Al atom and 2 F fewer is metastable by about 2.5 eV.", "r²SCAN+rVV10": 1.1, "HSE06-D3(BJ)": 0.91, "rev-vdW-DF2": 0.88, "ωB97M-V": 1.04}]}, {"quantity": "the energy for the atom to leave with its ligands, in eV", "methods_and_checks": ["A model of a step in thermal atomic layer etching. Materials and reagents are varied systematically, so this pair needn't be a known or workable etch. Each value is the energy of its equation's right side less the left, so a large positive one is a very unfavourable step. What isn't in square brackets is a gas. Each gas is the one written molecule, though some would condense or form dimers, as those of Al and Ga do strongly. Plane-wave PAW DFT, with no zero-point terms. Learned potentials proposed the structures, r²SCAN+rVV10 converged them, and any other method is a single point on those. RPBE has no dispersion term, so can put a state that dispersion binds, as it does a large adsorbed molecule, far too high. This sort missed our check against the temperatures at which chlorosilanes and TiCl₄ begin to etch fluoride powders, which tests only an order. Over 17 cases, the energy of an atom's whole removal from one flat face in r²SCAN+rVV10 put 28 of 38 like pairs (74%) in the measured order, where the mark was 75% and chance gives 50%. Those cases rest on seven slabs, and no other ligand or sort of surface was tested. With two or more ligands on the atom, one search alone can miss a far lower form. "], "members": [{"member": "1", "note": "[Al with 1 Me₂amd] → [vacancy] + AlF₂(Me₂amd). In r²SCAN+rVV10 the vacancy can heal by 0.7 eV.", "r²SCAN+rVV10": 6.27, "HSE06-D3(BJ)": 5.71, "rev-vdW-DF2": 5.25, "RPBE": 2.82, "ωB97M-V": 6.11}, {"member": "2", "note": "[Al with 2 Me₂amd] → [vacancy] + AlF(Me₂amd)₂. By a learned potential, the surface with 2 Me₂amd on its Al atom and 2 F fewer is metastable by about 2.5 eV. In r²SCAN+rVV10 the vacancy can heal by 0.7 eV.", "r²SCAN+rVV10": 5.12, "HSE06-D3(BJ)": 4.34, "rev-vdW-DF2": 4.05, "ωB97M-V": 5.12}, {"member": "3", "note": "[Al with 3 Me₂amd] → [vacancy] + Al(Me₂amd)₃. With 3 Me₂amd, the Al atom has moved 2.1 Å from its site, and is already partly removed. By a learned potential, the surface with 3 Me₂amd on its Al atom and 3 F fewer is metastable by about 2.3 eV. In r²SCAN+rVV10 the vacancy can heal by 0.7 eV.", "r²SCAN+rVV10": 4.76, "HSE06-D3(BJ)": 4.09, "rev-vdW-DF2": 3.85, "RPBE": -0.11, "ωB97M-V": 4.81}]}, {"quantity": "the energy of the whole removal from this site, in eV", "methods_and_checks": ["A model of a step in thermal atomic layer etching. Materials and reagents are varied systematically, so this pair needn't be a known or workable etch. Each value is the energy of its equation's right side less the left, so a large positive one is a very unfavourable step. What isn't in square brackets is a gas. Each gas is the one written molecule, though some would condense or form dimers, as those of Al and Ga do strongly. Plane-wave PAW DFT, with no zero-point terms. Learned potentials proposed the structures, r²SCAN+rVV10 converged them, and any other method is a single point on those. RPBE has no dispersion term, so can put a state that dispersion binds, as it does a large adsorbed molecule, far too high. This sort missed our check against the temperatures at which chlorosilanes and TiCl₄ begin to etch fluoride powders, which tests only an order. Over 17 cases, the energy of an atom's whole removal from one flat face in r²SCAN+rVV10 put 28 of 38 like pairs (74%) in the measured order, where the mark was 75% and chance gives 50%. Those cases rest on seven slabs, and no other ligand or sort of surface was tested. With two or more ligands on the atom, one search alone can miss a far lower form. "], "members": [{"member": "1", "note": "[surface] + H(Me₂amd) → [vacancy] + AlF₂(Me₂amd) + HF. In r²SCAN+rVV10 the vacancy can heal by 0.7 eV.", "r²SCAN+rVV10": 5.28, "HSE06-D3(BJ)": 4.75, "rev-vdW-DF2": 4.4, "RPBE": 2.98, "ωB97M-V": 5.07}, {"member": "2", "note": "[surface] + 2 H(Me₂amd) → [vacancy] + AlF(Me₂amd)₂ + 2 HF. In r²SCAN+rVV10 the vacancy can heal by 0.7 eV.", "r²SCAN+rVV10": 5.89, "HSE06-D3(BJ)": 5.3, "rev-vdW-DF2": 5.0, "RPBE": 3.77, "ωB97M-V": 5.68}, {"member": "3", "note": "[surface] + 3 H(Me₂amd) → [vacancy] + Al(Me₂amd)₃ + 3 HF. In r²SCAN+rVV10 the vacancy can heal by 0.7 eV.", "r²SCAN+rVV10": 6.63, "HSE06-D3(BJ)": 5.96, "rev-vdW-DF2": 5.68, "RPBE": 4.79, "ωB97M-V": 6.41}], "agreement": {"margin": 0.03, "all methods but RPBE": {"on_each_member's_sign": {"agree": 3, "disagree": 0}, "on_each_pair's_order": {"agree": 3, "disagree": 0}}, "all methods": {"on_each_member's_sign": {"agree": 3, "disagree": 0}, "on_each_pair's_order": {"agree": 3, "disagree": 0}}, "HSE06-D3(BJ) against r²SCAN+rVV10": {"on_each_member's_sign": {"agree": 3, "disagree": 0}, "on_each_pair's_order": {"agree": 3, "disagree": 0}, "mean_difference": -0.597, "mean_absolute_difference_as_percent_of_the_mean_size": 10.1, "mean_absolute_difference_in_changes_between_members_as_percent_of_their_mean_size": 10.4}, "rev-vdW-DF2 against r²SCAN+rVV10": {"on_each_member's_sign": {"agree": 3, "disagree": 0}, "on_each_pair's_order": {"agree": 3, "disagree": 0}, "mean_difference": -0.907, "mean_absolute_difference_as_percent_of_the_mean_size": 15.3, "mean_absolute_difference_in_changes_between_members_as_percent_of_their_mean_size": 5.2}, "ωB97M-V against r²SCAN+rVV10": {"on_each_member's_sign": {"agree": 3, "disagree": 0}, "on_each_pair's_order": {"agree": 3, "disagree": 0}, "mean_difference": -0.213, "mean_absolute_difference_as_percent_of_the_mean_size": 3.6, "mean_absolute_difference_in_changes_between_members_as_percent_of_their_mean_size": 0.7}, "RPBE against r²SCAN+rVV10": {"on_each_member's_sign": {"agree": 3, "disagree": 0}, "on_each_pair's_order": {"agree": 3, "disagree": 0}, "mean_difference": -2.09, "mean_absolute_difference_as_percent_of_the_mean_size": 35.2, "mean_absolute_difference_in_changes_between_members_as_percent_of_their_mean_size": 34.1}}}, {"quantity": "the energy of the whole removal from the bulk crystal, in eV", "methods_and_checks": ["A model of a step in thermal atomic layer etching. Materials and reagents are varied systematically, so this pair needn't be a known or workable etch. Each value is the energy of its equation's right side less the left, so a large positive one is a very unfavourable step. What isn't in square brackets is a gas. Each gas is the one written molecule, though some would condense or form dimers, as those of Al and Ga do strongly. Plane-wave PAW DFT, with no zero-point terms. Learned potentials proposed the structures, r²SCAN+rVV10 converged them, and any other method is a single point on those. RPBE has no dispersion term, so can put a state that dispersion binds, as it does a large adsorbed molecule, far too high. This sort missed our check against the temperatures at which chlorosilanes and TiCl₄ begin to etch fluoride powders, which tests only an order. Over 17 cases, the energy of an atom's whole removal from one flat face in r²SCAN+rVV10 put 28 of 38 like pairs (74%) in the measured order, where the mark was 75% and chance gives 50%. Those cases rest on seven slabs, and no other ligand or sort of surface was tested. With two or more ligands on the atom, one search alone can miss a far lower form. "], "members": [{"member": "1", "note": "[Al's share of the crystal] + H(Me₂amd) → AlF₂(Me₂amd) + HF.", "r²SCAN+rVV10": 3.02, "HSE06-D3(BJ)": 2.66, "rev-vdW-DF2": 2.47, "RPBE": 1.56, "ωB97M-V": 2.86}, {"member": "2", "note": "[Al's share of the crystal] + 2 H(Me₂amd) → AlF(Me₂amd)₂ + 2 HF.", "r²SCAN+rVV10": 3.63, "HSE06-D3(BJ)": 3.2, "rev-vdW-DF2": 3.08, "RPBE": 2.34, "ωB97M-V": 3.47}, {"member": "3", "note": "[Al's share of the crystal] + 3 H(Me₂amd) → Al(Me₂amd)₃ + 3 HF.", "r²SCAN+rVV10": 4.37, "HSE06-D3(BJ)": 3.87, "rev-vdW-DF2": 3.76, "RPBE": 3.36, "ωB97M-V": 4.2}], "agreement": {"margin": 0.03, "all methods but RPBE": {"on_each_member's_sign": {"agree": 3, "disagree": 0}, "on_each_pair's_order": {"agree": 3, "disagree": 0}}, "all methods": {"on_each_member's_sign": {"agree": 3, "disagree": 0}, "on_each_pair's_order": {"agree": 3, "disagree": 0}}, "HSE06-D3(BJ) against r²SCAN+rVV10": {"on_each_member's_sign": {"agree": 3, "disagree": 0}, "on_each_pair's_order": {"agree": 3, "disagree": 0}, "mean_difference": -0.43, "mean_absolute_difference_as_percent_of_the_mean_size": 11.7, "mean_absolute_difference_in_changes_between_members_as_percent_of_their_mean_size": 10.4}, "rev-vdW-DF2 against r²SCAN+rVV10": {"on_each_member's_sign": {"agree": 3, "disagree": 0}, "on_each_pair's_order": {"agree": 3, "disagree": 0}, "mean_difference": -0.57, "mean_absolute_difference_as_percent_of_the_mean_size": 15.5, "mean_absolute_difference_in_changes_between_members_as_percent_of_their_mean_size": 4.4}, "ωB97M-V against r²SCAN+rVV10": {"on_each_member's_sign": {"agree": 3, "disagree": 0}, "on_each_pair's_order": {"agree": 3, "disagree": 0}, "mean_difference": -0.163, "mean_absolute_difference_as_percent_of_the_mean_size": 4.4, "mean_absolute_difference_in_changes_between_members_as_percent_of_their_mean_size": 0.7}, "RPBE against r²SCAN+rVV10": {"on_each_member's_sign": {"agree": 3, "disagree": 0}, "on_each_pair's_order": {"agree": 3, "disagree": 0}, "mean_difference": -1.25, "mean_absolute_difference_as_percent_of_the_mean_size": 34.1, "mean_absolute_difference_in_changes_between_members_as_percent_of_their_mean_size": 33.3}}}]}